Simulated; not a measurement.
{"formula": "Pb2SiO4", "space_group": "C2/c", "property": "orbital make-up of the electronic states", "method": {"name": "r²SCAN, with Löwdin's projections of the states", "program": "our DFT code", "known_error": "In our tests on 61 crystals, our DFT code and VASP agreed within 0.05 eV on a centre and 1 point on a share nine times in ten, but another choice of orbitals often changes a share by 10 to 60% of itself, and typically moves a centre by 0.1 eV, or by 0.3 for an early metal's d and 0.7 for a metal's p."}, "notes": ["Our DFT code projects the states on free atoms' orbitals, made orthogonal by Löwdin's method, and our own script averages over energy, so counts and shares are approximate.", "A shell's centre is the mean energy of the middle 80% of its filled states, over all its element's atoms, and its marks are the means around their 10% and 90% points. Its count includes its share of the bonds, so a formally empty shell has one too.", "What a shell has below the lowest energy that is counted, as in the 2s bands of N, O and F, is left out, so its count can be short.", "Energies are from the valence-band top, and states are counted down to −12 eV, or −17 for Pb 6s. A shell may have gaps between its marks, so its centre is a mean and needn't be a level. Weight in a distant band can pull a mark far out, and the centre too.", "The shares of the highest filled and the lowest empty state are means over any states that are degenerate with them. Those within 0.3 eV can differ, since a flatter band nearby can outweigh that state.", "The rest of the states lies in shells that aren't named, such as most elements' outer s, or in no orbital, as between the atoms.", "These states are calculated without spin–orbit coupling, which would split Pb 6p.", "The remaining notes are on the crystal's structure and ground state.", "The gap in r²SCAN is typically 20 to 30% too narrow, by our tests.", "With spin–orbit coupling a gap in r²SCAN is usually too narrow, so it needn't be nearer the real one than the gap without."], "caution": "The crystal's structure or ground state is in some doubt; see the notes after the results.", "structure": {"cell": {"a": 12.248, "b": 7.603, "c": 19.499, "beta": 96.94}, "sites": [["Pb", "8f", 0.1207, 0.1255, 0.4834], ["Pb", "8f", 0.1242, 0.3761, 0.9911], ["Pb", "8f", 0.1995, 0.1231, 0.1552], ["Pb", "8f", 0.2323, 0.3736, 0.6572], ["Si", "8f", 0.0234, 0.1595, 0.8305], ["Si", "8f", 0.0234, 0.4106, 0.3305], ["O", "4e", 0, 0.3428, 0.25], ["O", "4e", 0, 0.9082, 0.25], ["O", "8f", 0.031, 0.3746, 0.8283], ["O", "8f", 0.079, 0.3557, 0.1281], ["O", "8f", 0.0797, 0.106, 0.6288], ["O", "8f", 0.1388, 0.0866, 0.8688], ["O", "8f", 0.1393, 0.3389, 0.3688], ["O", "8f", 0.2031, 0.376, 0.543], ["O", "8f", 0.2047, 0.1265, 0.0428]], "relaxed_in": "r²SCAN", "starting_structure": "a calculated one from the Materials Cloud three-dimensional crystals database, as copied in the data set Massive Atomic Diversity"}, "values": {"filled_shells": {"Pb 6s": {"electrons_per_atom": 1.8, "centre_eV": -5.71, "lower_mark_eV": -7.7, "upper_mark_eV": -0.7}, "Pb 6p": {"electrons_per_atom": 1.1, "centre_eV": -2.9, "lower_mark_eV": -5.5, "upper_mark_eV": -0.9}, "Si 3p": {"electrons_per_atom": 0.9, "centre_eV": -5.11, "lower_mark_eV": -8.0, "upper_mark_eV": -2.5}, "O 2p": {"electrons_per_atom": 5.1, "centre_eV": -3.02, "lower_mark_eV": -6.7, "upper_mark_eV": -1.1}}, "shares_within_0.3_eV_of_the_valence_band_top_percent": {"O 2p": 63, "Pb 6s": 27, "Pb 6p": 9, "the rest": 2}, "shares_within_0.3_eV_of_the_conduction_band_bottom_percent": {"Pb 6p": 70, "O 2p": 11, "Pb 6s": 2, "the rest": 16}, "shares_of_the_highest_filled_state_percent": {"O 2p": 64, "Pb 6s": 26, "Pb 6p": 9, "the rest": 2}, "shares_of_the_lowest_empty_state_percent": {"Pb 6p": 70, "O 2p": 11, "Pb 6s": 2, "Si 3p": 1, "the rest": 17}}, "ground_state": {"method": "r²SCAN", "program": "our DFT code", "energy_above_hull_meV_per_atom": 0, "magnetic_order": "none"}, "notes_on_the_results": {"notes": ["The remaining notes are on the crystal's structure and ground state.", "The ground state's band edges weren't searched for again with spin–orbit coupling, so its gap with that may be too wide."]}, "run_times": {"this_property": ["Our DFT code, r²SCAN single point with density of states (56 atoms, 48 k-points, 243-point k-mesh for the density of states): 4.3 min on 16 vCPUs (Intel Xeon)."]}}